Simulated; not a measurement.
{"formula": "Ni2Al5", "space_group": "C2/c", "property": "electric field gradients and quadrupole couplings", "method": {"name": "r²SCAN", "program": "our DFT code", "known_error": "In our tests on 74 crystals, 83 quadrupole couplings of various elements lay typically 10% from the measured ones, and within 25% four times in five, though small ones can be far off."}, "notes": ["The gradients are for atoms at rest. Vzz is the tensor's principal value of largest size. A coupling is the size of eQVzz/h, for the isotope's tabulated quadrupole moment Q (Stone, IAEA, INDC(NDS)-0833, 2021). A site's number counts its element's sites in the structure's order.", "The gradient at Ni is less sure than the known error says. In our repeats of gradients over 0.3 × 10²¹ V/m² that passed our other checks, our DFT code's and VASP's sizes differed by over a quarter at 17 of 48 sites of Ni and 12 of 44 of Ir, against 4% of all others."], "caution": "Some of these results are doubtful; see the notes after them.", "structure": {"cell": {"a": 12.717, "b": 4.695, "c": 6.797, "beta": 102.52}, "sites": [["Ni", "8f", 0.1064, 0.1799, 0.0781], ["Al", "4e", 0, 0.8568, 0.25], ["Al", "8f", 0.0883, 0.3426, 0.4306], ["Al", "8f", 0.2184, 0.1141, 0.8223]], "relaxed_in": "r²SCAN", "starting_structure": "a calculated one from the Alexandria database"}, "values": {"sites": {"Ni": {"Vzz_1e21_V_per_m2": 2.04, "asymmetry": 0.56, "isotope": "61Ni", "quadrupole_coupling_size_MHz": 8.01, "highest_NQR_line_MHz": 4.21}, "Al1": {"Vzz_1e21_V_per_m2": -2.8, "asymmetry": 0.57, "Vzz_axis": "towards a neighbouring Ni", "isotope": "27Al", "quadrupole_coupling_size_MHz": 9.92, "highest_NQR_line_MHz": 2.82}, "Al2": {"Vzz_1e21_V_per_m2": -1.7, "asymmetry": 0.52, "Vzz_axis": "along its bonds to Al and Ni", "isotope": "27Al", "quadrupole_coupling_size_MHz": 6.04, "highest_NQR_line_MHz": 1.73}, "Al3": {"Vzz_1e21_V_per_m2": 2.93, "asymmetry": 0.99, "isotope": "27Al", "quadrupole_coupling_size_MHz": 10.4, "highest_NQR_line_MHz": 2.76}}}, "ground_state": {"method": "r²SCAN", "program": "our DFT code", "energy_above_hull_meV_per_atom": 46, "magnetic_order": "none"}, "notes_on_the_results": {"notes": ["By Löwdin's projections, Al1's p orbital along the axis of Vzz holds 0.85 electrons, and the two across it 0.71 each on average; Al2's p orbital along the axis of Vzz holds 0.79 electrons, and the two across it 0.71 each on average; Al3's p orbital along the axis of Vzz holds 0.65 electrons, and the two across it 0.80 each on average. These counts move charge from anions to cations, so they compare only between sites with like neighbours, and to about 0.03 electron. In our tests an imbalance of under 0.2 electron followed the gradient poorly.", "At Ni, a coarser mesh of k-points may change the gradient by up to a quarter, or by 0.04 × 10²¹ V/m² where it is small.", "Where the asymmetry is near 1, Vzz's sign and axis say little.", "The remaining notes are on the crystal's structure and ground state.", "Another structure of this formula, one built by analogy with a form of Co₂Al₅, in space group P6_3/mmc, lies 14 meV per atom below the crystal."]}, "run_times": {"this_property": ["Our DFT code, r²SCAN single point with electric field gradients, 2 runs (14 atoms): 13 s (512 k-points) and 24 s (960 k-points) on 16 vCPUs (AMD EPYC).", "Our DFT code, r²SCAN single point (14 atoms, 512 k-points): 17 s on 16 vCPUs (AMD EPYC).", "Together these used 14 vCPU-minutes."]}}